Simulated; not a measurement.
{"formula": "Na4PoS", "space_group": "I4_1/amd", "property": "relaxed structure and formation energy", "method": {"name": "r²SCAN+rVV10", "program": "our DFT code", "known_error": "On compounds with a large volume per atom in our tests, it missed measured formation enthalpies by 0.06 eV per atom and volumes by 1.7% on average."}, "notes": ["A learned potential took the relaxation's first steps, and DFT finished it. No distortion of lower symmetry was looked for, except any that an order of spins or orbitals brings, so the crystal may be unstable against one.", "The values with spin–orbit coupling rest on a further run, with no atom moved. All the others leave it out. In our tests on six compounds, our DFT code and VASP differed by 0.01 eV per atom on average in the coupling's effect on the formation energy.", "The hull is built from a list of measured and predicted phases of these elements, in the same method. Most of those were relaxed by a learned potential and then loosely by DFT, which in a few left the potential's cell as it was.", "Without spin–orbit coupling, which lowers free atoms of Tl, Pb, Bi and Po, the cohesive energy is too high.", "The density takes Po's mass number as 209.", "Our list of phases has no other structure of this formula, so none was compared.", "Nearly all the compounds of Po from which the hull is built are copies of like elements' compounds, so a missing competing phase is likelier than usual.", "Polonium has no stable isotope, so this crystal is radioactive.", "Without spin–orbit coupling, the gap in r²SCAN+rVV10 of a compound of Pb, Bi or Po can be far wider than the real one, as it is in PbTe and Bi₂Te₃.", "With spin–orbit coupling a gap in r²SCAN+rVV10 is usually too narrow, so it needn't be nearer the real one than the gap without."], "values": {"formation_energy_eV_per_atom": -1.072, "energy_above_hull_meV_per_atom": 35, "cohesive_energy_eV_per_atom": 2.75, "band_gap_eV": 2.07, "gap_is_direct": true, "least_direct_gap_eV": 2.07, "density_g_per_cm3": 3.3, "volume_Å3_per_atom": 27.93, "magnetic_order": "none", "formation_energy_with_spin_orbit_eV_per_atom": -1.036, "band_gap_with_spin_orbit_eV": 1.63, "least_direct_gap_with_spin_orbit_eV": 1.63, "dimensions_of_bonding": 3, "is_polar": false, "nearest_neighbours_Å": {"Na–S": 2.89, "Na–Po": 3.13}, "neighbours": {"Na": "2 S at 2.89 Å, 1 Na at 3.09 Å and 2 Po at 3.13 Å", "Po": "8 Na at 3.13 Å [cube]", "S": "8 Na at 2.89 Å [SNa₈ cube]"}, "lowest_mixture_of_other_formulas": [{"formula": "Na2Po", "space_group": "Fm-3m", "share_of_atoms": 0.5, "formation_energy_eV_per_atom": -0.943, "structure_is_by_analogy": true}, {"formula": "Na2S", "space_group": "Fm-3m", "share_of_atoms": 0.5, "formation_energy_eV_per_atom": -1.271, "structure_is_from": "the Materials Project"}], "energy_above_that_mixture_meV_per_atom": 35}, "structure": {"origin_choice": 2, "cell": {"a": 7.004, "c": 13.665}, "sites": [["Na", "16f", 0.2792, 0, 0], ["Po", "4a", 0, 0.75, 0.125], ["S", "4b", 0, 0.25, 0.375]], "relaxed_in": "r²SCAN+rVV10", "before_relaxation": {"source": "a guess, made by putting other elements into another crystal's structure, with its cell estimated from like compounds, by learned potentials and a fit to DFT's volumes", "space_group": "I4_1/amd", "origin_choice": 2, "cell": {"a": 7.022, "c": 13.768}, "sites": [["Na", "16f", 0.2771, 0, 0], ["Po", "4a", 0, 0.75, 0.125], ["S", "4b", 0, 0.25, 0.375]]}}, "notes_on_the_results": {"notes": ["The formation energy is relative to bcc Na, simple cubic Po and orthorhombic S₈.", "The relaxed crystal is itself among the listed phases, one built by analogy with a form of Na₄TeS.", "No moments survive from a start with parallel spins.", "The band gap is direct, at Γ."]}, "run_times": {"relaxation_and_ground_state": ["The learned potential PET-MAD, first guess at the structure, which DFT may not use (12 atoms): 9 s on 4 vCPUs (AMD EPYC).", "Our DFT code, r²SCAN+rVV10 single point, 3 runs (12 atoms): from 24 s (16 k-points) to 49 s (32 k-points, spin-polarised) on 4 vCPUs (Intel Xeon), summing to 1.7 min.", "Our DFT code, r²SCAN+rVV10 relaxation (12 atoms, 32 k-points, 6 steps): 1.8 min on 4 vCPUs (Intel Xeon).", "Our DFT code, r²SCAN+rVV10 single point with band energies (12 atoms, 32 k-points, bands at 40 k-points): 11 s on 16 vCPUs (Intel Xeon).", "Our DFT code, r²SCAN+rVV10 single point with band energies (12 atoms, 32 k-points, bands at 3 k-points): 30 s on 4 vCPUs (Intel Xeon).", "Our DFT code, r²SCAN+rVV10+SOC single point with band energies, 2 runs (12 atoms, 16 k-points): 27 s (bands at 6 k-points) and 2.2 min (with a search for the band edges over many further k-points) on 16 vCPUs (Intel Xeon).", "Together these used 62 vCPU-minutes."]}}